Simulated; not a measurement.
{"formula": "BaCuAsSe3", "space_group": "P2_1/m", "property": "refractive index and optical absorption", "method": {"name": "r²SCAN+rVV10 by independent particles, moved to HSE06's gap, without excitons, local fields, phonons or spin–orbit coupling", "program": "dft", "known_error": "In our tests on 54 crystals with direct gaps over 1.2 eV, it missed the refractive index measured below the gap by 3% on average, while Abbe numbers were about a quarter too high, and absorption near the edge was often only half the measured."}, "notes": ["The onsets share the error of HSE06's gap. In our tests on 80 compounds of Cu or Ag, HSE06 missed the measured gap by 0.35 eV on average, and was usually too narrow.", "Coordinates of k are in the reciprocal axes of the conventional cell.", "The remaining notes are on the crystal's structure and ground state.", "r²SCAN+rVV10 puts Cu's and Ag's filled d levels too high, so such a compound's gap is typically 0.6 to 1.1 eV too narrow, and can close."], "caution": "Some of these results are doubtful; see the notes after them.", "values": {"refractive_index_at_long_wavelengths": 3.27, "electronic_permittivity": 10.7, "refractive_index_at_589_nm": 3.94, "refractive_index_at_589_nm_by_polarisation": {"at 31° from a": 3.56, "at 48° from c": 4.11, "along b": 4.14}, "birefringence_at_long_wavelengths": 0.319, "birefringence_at_589_nm": 0.575, "abbe_number": null, "onset_of_direct_absorption_at_1_per_μm_eV": 1.73, "onset_above_band_gap_eV": 0.94, "onset_of_direct_absorption_at_10_per_μm_eV": 2.39, "direct_absorption_at_589_nm_per_μm": 6.1, "efficiency_of_an_ideal_solar_cell_0.5_μm_thick_by_direct_absorption_percent": 13.8}, "structure": {"cell": {"a": 8.471, "b": 4.046, "c": 9.064, "beta": 106.54}, "sites": [["Ba", "2e", 0.1981, 0.25, 0.2572], ["Cu", "2e", 0.0724, 0.25, 0.5842], ["As", "2e", 0.6681, 0.25, 0.1429], ["Se", "2e", 0.1211, 0.25, 0.8702], ["Se", "2e", 0.5424, 0.25, 0.8423], ["Se", "2e", 0.7723, 0.25, 0.4605]], "relaxed_in": "r²SCAN+rVV10", "starting_structure": "a calculated one from the Alexandria database"}, "ground_state": {"method": "r²SCAN+rVV10", "program": "dft", "energy_above_hull_meV_per_atom": 99, "magnetic_order": "none"}, "notes_on_the_results": {"notes": ["Every transition is moved up by 0.64 eV, which makes the least direct gap 0.88 eV, as in HSE06. The band gap in HSE06 is 0.79 eV, and without phonons nothing is absorbed between the two.", "The transition across r²SCAN+rVV10's least direct gap, at the zone-boundary point k = (0.5, 0, 0), is weak: its Kane energy 2|p|²/m is 0.06 eV, as a mean over polarisations. The first transition at that point whose mean Kane energy is 1 eV or more lies 1.37 eV higher.", "Direct absorption that is under 1 per μm, but can still matter in a thick piece, begins at the least direct gap of 0.88 eV.", "Some polarisation reaches 1 per μm at 0.88 eV, but from 0.99 to 1.63 eV none does, and only at 1.86 eV do they all. The first polarisation lies along b and the last at 18° from c, 90° apart. In between, the strongest absorption falls back to 0.26 per μm, at 1.30 eV.", "Up to 8 eV, the mean ε₂, smoothed by 0.1 eV, has a peak of 16 at 4.0 eV.", "Light of 589 nm lies above the direct gap, so the index there is the real part of a complex one, which we haven't tested and which can change fast with the wavelength. The mean index rises by 0.5726 from 656 to 486 nm, for an Abbe number of 5.1, which doesn't count, since the crystal absorbs at or near those wavelengths.", "Sunlight (AM1.5G) offers 55.0 mA/cm² above the band gap of 0.79 eV, of which a film 500 nm thick on a mirror, with no reflection at its front, absorbs 30.3 by direct transitions. With only the radiative loss of a perfect absorber with that gap, a film's efficiency would be 13.8%. That is as uncertain as the absorption near the edge.", "The shift exceeds the gap that it corrects, so the strength of the absorption near the edge is uncertain.", "A weaker band lies below the main absorption, and the onset at 1 per μm may be either's."]}, "run_times": {"this_property": ["HSE06 single point with band energies, 2 runs (12 atoms, 48 k-points): 49 s (bands at 3 k-points) and 54 s (bands at 5 k-points) on 16 vCPUs (AMD EPYC).", "HSE06 single point (12 atoms, 48 k-points): 2.4 min on 16 vCPUs (AMD EPYC).", "r²SCAN+rVV10 single point with independent-particle optics, 2 runs (12 atoms, 120 k-points): 27 s (1 k-point for the optics, 26 empty bands) and 6.0 min (65 empty bands, k·p interpolation between the k-points) on 16 vCPUs (AMD EPYC).", "Together these used 2.8 vCPU-hours."]}}